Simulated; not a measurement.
{"formula": "KPb2IrO6", "space_group": "Pnnm", "property": "relaxed structure and formation energy", "method": {"name": "r²SCAN", "program": "The DFT code, and the DFT code for spin–orbit coupling, in r²SCAN's locally collinear form", "known_error": "On oxides and halides in our tests, it missed measured formation enthalpies by 0.07 eV per atom and volumes by 1% on average. Its competing phases and elements may have used any of our builds. Put on one zero, their energies agreed within 0.13 meV per atom in nine of ten, but about one magnetic run in fifty ended in another state."}, "notes": ["A learned potential took the relaxation's first steps, and DFT finished it. No distortion of lower symmetry was looked for, except any that an order of spins or orbitals brings, so the crystal may be unstable against one.", "The values with spin–orbit coupling rest on a further run, with no atom moved and the spins started along c. All the others leave it out. In our tests on four compounds of Pb, formation energies lay 0.12 eV per atom below measured enthalpies on average without the coupling, and 0.03 below with it.", "The hull is built from a list of measured and predicted phases of these elements, in the same method. Most of those were relaxed by a learned potential and then loosely by DFT, which in a few left the potential's cell as it was.", "In our tests the cohesive energies of 22 transition metals missed by 0.4 eV per atom on average, and a compound carries its elements' errors in proportion.", "Without spin–orbit coupling, which lowers free atoms of Tl, Pb, Bi and Po, the cohesive energy is too high.", "The states at the Fermi level are averaged over about 0.1 eV.", "A label such as O1 counts that element's sites, in the structure's order.", "The formation energy is relative to bcc K, fcc Pb, fcc Ir and O₂ molecules.", "Our list of phases has no other structure of this formula, so none was compared.", "Without a U, r²SCAN can turn an insulating oxide or halide with moments into a metal.", "The magnetic orders were compared without spin–orbit coupling, which is strong on Ir, and can change which is lowest.", "r²SCAN can give a metal moments that are too large, or that the real one lacks, and can choose the wrong order."], "caution": "Some of these results are doubtful; see the notes after them.", "structure": {"cell": {"a": 5.674, "b": 6.342, "c": 8.321}, "sites": [["K", "2a", 0, 0, 0], ["Pb", "4f", 0, 0.5, 0.2182], ["Ir", "2b", 0, 0, 0.5], ["O", "4g", 0.2018, 0.3488, 0], ["O", "8h", 0.1402, 0.1752, 0.3356]], "relaxed_in": "r²SCAN", "before_relaxation": {"source": "a calculated one from the Alexandria database", "space_group": "P2_1/c", "cell": {"a": 5.761, "b": 6.368, "c": 10.318, "beta": 123.77}, "sites": [["K", "2a", 0, 0, 0], ["Pb", "4e", 0.2137, 0.0079, 0.7149], ["Ir", "2d", 0.5, 0, 0.5], ["O", "4e", 0.1996, 0.1527, 0.4954], ["O", "4e", 0.2059, 0.691, 0.8497], ["O", "4e", 0.4632, 0.1626, 0.3284]]}}, "values": {"formation_energy_eV_per_atom": -1.163, "energy_above_hull_meV_per_atom": 31, "cohesive_energy_eV_per_atom": 4.23, "band_gap_eV": 0.0, "states_at_fermi_level_per_eV_per_atom": 0.19, "unenhanced_sommerfeld_coefficient_mJ_per_K2_per_mol_of_atoms": 0.45, "density_g_per_cm3": 8.23, "volume_Å3_per_atom": 14.97, "magnetic_order": "antiferromagnetic", "kind_of_order_is_decided_in_this_method": true, "net_moment_μB_per_formula_unit": 0.0, "formation_energy_with_spin_orbit_eV_per_atom": -1.115, "band_gap_with_spin_orbit_eV": 0.0, "states_at_fermi_level_with_spin_orbit_per_eV_per_atom": 0.21, "dimensions_of_bonding": 3, "is_polar": false, "nearest_neighbours_Å": {"Ir–O": 1.93, "Pb–O": 2.35, "K–O": 2.49}, "neighbours": {"K": "10 O (2 at 2.49, 4 at 3.11 and 4 at 3.21 Å, the nearest two 180° apart)", "Pb": "6 O (2 at 2.35, 2 at 2.37 and 2 at 2.41 Å)", "Ir": "6 O (4 at 1.93 and 2 at 1.94 Å) [IrO₆ octahedron, angles 86 to 94°]", "O1": "1 Ir at 1.94 Å, 2 Pb at 2.35 Å and 1 K at 2.49 Å", "O2": "1 Ir at 1.93 Å, 2 Pb at 2.37 and 2.41 Å and 2 K at 3.11 and 3.21 Å"}, "shortest_distances_of_other_pairs_Å": {"Pb–Ir": 3.37, "Pb–Pb": 3.63, "K–Pb": 3.65}, "lowest_mixture_of_other_formulas": [{"formula": "K2Pb3O7", "space_group": "Pnma", "share_of_atoms": 0.4, "formation_energy_eV_per_atom": -1.245, "structure_is_by_analogy": true}, {"formula": "Pb2Ir2O7", "space_group": "Fd-3m", "share_of_atoms": 0.244, "formation_energy_eV_per_atom": -1.102, "structure_is_from": "the Materials Project"}, {"formula": "Pb4Ir4O13", "space_group": "F-43m", "share_of_atoms": 0.233, "formation_energy_eV_per_atom": -1.123, "structure_is_from": "OQMD"}, {"formula": "K3PbIrO6", "space_group": "R-3c", "share_of_atoms": 0.122, "formation_energy_eV_per_atom": -1.346, "structure_is_by_analogy": true}], "energy_above_that_mixture_meV_per_atom": 31}, "notes_on_the_results": {"notes": ["The crystal's relaxation began in space group P2_1/c with 20 atoms in the primitive cell, and ended within 0.03 Å of the higher symmetry of space group Pnnm.", "Through its 6 O, Pb shares edges with 1 Pb and 2 Ir, and corners with 4 Pb (Pb–O–Pb 127°) and 2 Ir. Through its 6 O, Ir shares edges with 4 Pb, and corners with 4 Pb. That count leaves out K.", "In its magnetic order, a distortion shifts atoms by up to 0.02 Å, which is averaged out in the structure that is given.", "It has no gap, as the valence and conduction bands overlap, by at least 0.43 eV.", "With spin–orbit coupling it has no gap, as the valence and conduction bands overlap by at least 0.31 eV. Without it there is none, as they overlap by at least 0.43 eV. The two overlaps come from different k-points, so a change in them needn't all be the coupling's.", "With the coupling, single spins ended up to 77° from their starting order and axis, so its changes include that.", "With spin–orbit coupling, Ir's spin density can point many ways within each atom, and r²SCAN has no unique form for that. The run with it takes the locally collinear form, which follows the spin's direction at each point. The gap and Ir's spin can depend strongly on that choice, and on the code. The projected form, which is the DFT code's default and takes only the spin along one axis, tends to give narrower gaps, and the multicollinear form wider ones. None is known to be the most accurate. We haven't tested this form's energies or densities of states against another code."]}, "run_times": {"relaxation_and_ground_state": ["The learned potential PET-MAD, first guess at the structure, which DFT may not use (20 atoms): 13 s on 4 vCPUs (AMD EPYC).", "r²SCAN single point (20 atoms, 36 k-points, spin-polarised): 31 s on 4 vCPUs (Intel Xeon).", "r²SCAN single point, 10 runs (light settings): from 6 s (20 atoms, 96 k-points, spin-polarised) to 60 s (40 atoms, 48 k-points, spin-polarised) on 16 vCPUs, summing to 3.9 min.", "r²SCAN relaxation, 5 runs (spin-polarised): from 32 s (20 atoms, 288 k-points, 2 steps) to 4.5 min (40 atoms, 75 k-points, 10 steps) on 16 vCPUs, summing to 9.5 min.", "r²SCAN single point with band energies, 3 runs (40 atoms, 150 k-points, spin-polarised): from 74 s (bands at 45 k-points) to 7.6 min (bands at 242 k-points) on 16 vCPUs, summing to 11 min.", "r²SCAN single point with band energies (40 atoms, 45 k-points, bands at 15 k-points, with the density of states on a finer mesh, spin-polarised): 86 s on 16 vCPUs (Intel Xeon).", "r²SCAN+SOC single point with band energies (40 atoms, 45 k-points, bands at 15 k-points, with a search for the band edges over many further k-points, with the density of states on a finer mesh): 2.7 h on 16 vCPUs (Intel Xeon).", "Together these used 51 vCPU-hours."]}}